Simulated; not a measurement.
{"formula": "TmPtSb", "space_group": "F-43m", "property": "point defect", "of": {"defect": "Tm vacancy"}, "method": {"name": "r²SCAN supercell at one k-point, searched from several starting structures in PBEsol, corrected for its size, and set against HSE06's band edges", "program": "VASP 6.6.1, with our DFT code for the band edges and the permittivity, and pydefect 0.10.1 for the correction"}, "notes": ["Charges from +3 to −3 were calculated, in a supercell of 48 atoms whose images lie 11.3 Å apart. There, at one mean-value k-point, away from Γ, VASP relaxed 17 defect structures with PBEsol, and then, with r²SCAN, the best at each charge that the defect held. A relaxation stops, often at its first step in the second functional, once it is predicted to gain under 4 meV more in the first or 8 meV in the second, and that gain is counted. One that runs out of steps may have up to 50 meV left. The size correction (after Kumagai and Oba) uses a static permittivity of 16.8, from our DFT code's perturbation theory with r²SCAN. That functional gives this crystal a direct gap of only 0.29 eV, so the permittivity is a rough one, from a coarse k-mesh that avoids the points of high symmetry.", "This method can miss carriers that trap themselves on low-spin Co in its oxides, so it may miss one on Pt here, and a shallow level may in truth be deep.", "The remaining notes are on the crystal's structure and ground state.", "Tm is calculated as trivalent, with its 4f electrons held in the core, so their moment and levels are left out. Its PAW file is pslibrary's, regenerated with an added f projector that was set by agreement with VASP.", "Tm's empty 4f level may really lie below the conduction band, and narrow the gap.", "The ground state's band edges weren't searched for again with spin–orbit coupling, so its gap with that may be too wide. The ground state's two gaps alone don't show whether spin–orbit coupling has inverted the bands.", "With spin–orbit coupling a gap in r²SCAN is usually too narrow, unless the bands are inverted, so it needn't be nearer the real one than the gap without.", "The ground state's values with spin–orbit coupling are our DFT code's without it, plus the changes that VASP finds in r²SCAN, since our DFT code can't add it with our PAW files that hold 4f electrons in the core."], "caution": "Some of these results are doubtful; see the notes after them.", "structure": {"cell": {"a": 6.511}, "sites": [["Tm", "4a", 0, 0, 0], ["Pt", "4c", 0.25, 0.25, 0.25], ["Sb", "4b", 0.5, 0.5, 0.5]], "relaxed_in": "r²SCAN", "starting_structure": "a calculated one from the Materials Project"}, "values": {"host_band_gap_eV": 0.61, "stable_charges": [0, -1, -2, -3], "transition_levels": [{"charges": "0/-1", "above_valence_band_eV": 0.01, "below_conduction_band_eV": 0.6, "kind": "shallow acceptor"}, {"charges": "-1/-2", "above_valence_band_eV": 0.06, "below_conduction_band_eV": 0.55, "kind": "shallow acceptor"}, {"charges": "-2/-3", "above_valence_band_eV": 0.13, "below_conduction_band_eV": 0.48, "kind": "shallow acceptor"}], "formation_energy_with_fermi_level_at_valence_band_top_eV": {"0": 1.86, "-1": 1.87, "-2": 1.93, "-3": 2.06}, "formation_energy_with_fermi_level_in_mid_gap_eV": 1.14, "growth_for_these_energies": {"favours_the_defect": "most", "chemical_potentials_from_elements_at_0_K_eV": {"Tm": -3.08}, "in_equilibrium_with": ["solid PtSb₂ from the Materials Project", "solid TmPt₃ from the Materials Project"]}, "opposite_growth": {"chemical_potentials_from_elements_at_0_K_eV": {"Tm": -1.39}, "in_equilibrium_with": ["solid TmSb from the Materials Project", "solid TmPt from the Materials Project"], "adds_to_formation_energy_eV": 1.69}}, "ground_state": {"method": "r²SCAN", "program": "our DFT code", "energy_above_hull_meV_per_atom": 0, "magnetic_order_without_4f_moments": "none"}, "notes_on_the_results": {"notes": ["Aligned by the mean electrostatic potential, HSE06's valence-band top lies 0.14 eV below r²SCAN's, and its conduction-band bottom 0.20 eV above r²SCAN's, whose gap is 0.28 eV with the supercell's settings. These values leave out spin–orbit coupling, which narrows the ground state's gap by 0.23 eV. The 4f electrons of Tm are held in the core, so any band edge, level or trapping that they would bring is left out. Unless it is said below, a deep level stays put while those edges move, so its depth changes by that edge's shift.", "The level (0/−1) is shallow: no deeper state of its hole was found by a search that began in PBEsol, and a hydrogen-like model with a calculated band mass of 0.31 free-electron masses binds it by roughly 0.015 eV. The level (−1/−2) is shallow: no deeper state of its hole was found by a search that began in PBEsol, and a hydrogen-like model with a calculated band mass of 0.31 free-electron masses binds it by roughly 0.059 eV. The level (−2/−3) is shallow: no deeper state of its hole was found by a search that began in PBEsol, and a hydrogen-like model with a calculated band mass of 0.31 free-electron masses binds it by roughly 0.13 eV.", "At a charge of −3, its 4 nearest Pt (at first 2.82 Å away) move about 0.1 Å outwards, and its 6 nearest Sb (at first 3.26 Å away) move about 0.1 Å inwards.", "With the Fermi level at the valence-band top, the formation energy is 4.89 eV at a charge of +3, 3.75 eV at +2 and 2.85 eV at +1. By these runs those charges are never stable, and in a larger cell the defect may not keep them.", "The size correction reaches 1.5 eV, so the energy at a charge of −3 is less sure.", "The remaining notes are on the crystal's structure and ground state.", "Without spin–orbit coupling, a narrow gap in r²SCAN of a compound of Sb, Te, Hg or Tl can be too wide as well as too narrow."], "on_the_method": {"known_error": "This sort of defect wasn't checked systematically, but donors' levels deeper than 0.1 eV were 0.4 eV from measured ones on average, and anion vacancies' 0.6 eV; formation energies were 0.5 eV off for Schottky and Frenkel pairs, nearly all in halides, and a like calculation of neutral oxygen vacancies was 0.8 eV off."}}, "run_times": {"this_property": ["Our DFT code, r²SCAN single point (3 atoms, 5×5×5 k-mesh): 4 s on 4 vCPUs (AMD EPYC).", "Our DFT code, HSE06 single point (3 atoms, 6×6×6 k-mesh): 12 s on 16 vCPUs (AMD EPYC).", "Our DFT code, HSE06 single point with band energies (3 atoms, 6×6×6 k-mesh, bands at 2 k-points): 25 s on 16 vCPUs (AMD EPYC).", "Our DFT code, r²SCAN single point with band energies (3 atoms, 7×7×7 k-mesh, bands at 4 k-points): 5 s on 4 vCPUs (AMD EPYC).", "Our DFT code, r²SCAN DFPT permittivity and Born charges with their ground state (3 atoms, 5×5×5 k-mesh): 31 s on 4 vCPUs (AMD EPYC).", "Our DFT code, r²SCAN DFPT Γ-point phonons with their ground state (3 atoms, 5×5×5 k-mesh): 48 s on 4 vCPUs (AMD EPYC).", "pydefect, finite-size charge corrections, 21 runs: 2 s each on 4 vCPUs (AMD EPYC), summing to 42 s.", "Its runs, timed or not, include those on the perfect crystal, and any on an element, but not those behind its hull of competing phases."]}}